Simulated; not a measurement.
{"step": "NbF5* + SiH3* → NbF4* + SiH3F*", "face": "NbSi₂(10-12)", "about": "Part of a network of reactions for the thermal atomic layer deposition of NbSi2 on itself. The slab was cut from the crystal at rev-vdW-DF2's lattice (a = 4.810, c = 6.607 Å), and is 7.6 Å thick, with its lowest 52% of atoms held and Si outermost. In rev-vdW-DF2 it had the lowest surface energy, by only 1 to 3%, of 24 endings of 6 low-index faces that aren't polar, each in its smallest cell, at chemical potentials midway between those of the film's equilibria with its two neighbouring solids. In rev-vdW-DF2's tests of this slab with Cl, CO and an adatom, a finer k-mesh than the energies' moved an energy of adsorption by up to 0.006 eV (0.5%), a wider cell (where the site was the same) by 0.01 eV (1.0%), and more held layers by 0.03 eV (2.5%), where the percentages are of those energies' mean size.", "method": "Plane-wave PAW DFT in our DFT code. rev-vdW-DF2 made the structures and vibrations, from starts that learned potentials proposed, and r²SCAN+rVV10, optB88-vdW and RPBE are single points on those structures. optB88-vdW is close kin to rev-vdW-DF2, so their agreement shows little, and RPBE has no dispersion, so it binds large fragments too weakly. A star marks what is adsorbed. Each fragment is alone in its cell on a clean face, where a film that grows is crowded and rough. Energies are electronic, with no zero-point energy unless they say so. The slab is Nb27Si60, with its lowest 45 atoms held, in a cell of 1.53 nm² by 25 Å, with a dipole correction. Its k-mesh is 2×2 shifted for structures and 3×3 shifted for energies, which are extrapolated from a Gaussian smearing of 0.2 eV. Each energy had a search for lower electronic states. rev-vdW-DF2's also tested for a magnet, and the other methods have spin only where it found one. Wavenumbers are with the slab held still, so by the reduced mass the stretch of a bond to one of its atoms is too low, by up to about half where that atom is much the lighter. Reactants and products are each at their lowest found, and apart, from runs that aren't among those timed here. For a metal complex that any cycle doses, a whole silane, H2, O2, O3 and N2O, that is only among the forms in which it lands from the gas. Atoms count as bonded within 1.22 times the sum of their covalent radii plus 0.1 Å, and hollows of different stacking aren't told apart.", "search": "The learned potential PET-MAD began 18 scans and 40 guesses with the bonds half made, and refined the lowest, which it also tried at 24 other places. Another learned potential climbed from 32 copies of the lowest tops. DFT tried 3 of the lowest paths, and a lower one may exist. Moves between sites and conformers are taken to be faster than the step. One calculator jumped between all these structures, which is the likely cause of any warning on its trajectory's energy.", "known_errors": ["Against 15 barriers of small molecules on Ru, Rh, Ir and NiAl, derived from measurements (three are those of functionals that match molecular beams, one of them RPBE), the mean absolute error was 0.41 eV (46% of the mean size) in rev-vdW-DF2, 0.50 (55%) in r²SCAN+rVV10, 0.35 (39%) in optB88-vdW and 0.16 (18%) in RPBE. On average rev-vdW-DF2 put the 7 from the gas 0.56 eV (77%) too low, the 5 splittings on the surface 0.29 eV (31%) too low and the 3 recombinations 0.28 eV (22%) too high. In rev-vdW-DF2, 29 differences between them of over 0.2 eV (0.87 on average) were 58% off, and 86% had the right sign. So rev-vdW-DF2 missed our pass mark (0.2 eV and 25%, with differences under 50% off and 85% right in sign). RPBE met it. Trends between faces are barely tested. No measured case had a halogen, a precursor or a large ligand, or was on Mo or a silicide.", "In all 26 whole reactions that were checked against tabulated enthalpies (of metal halides, carbonyls and RuO₄), all four methods put the way from the gaseous precursor to the film too far uphill, by a mean 1.6 to 1.9 eV a molecule (47% to 57% of the mean size). Their spread doesn't show this error, and how it's shared among the steps is unknown.", "A random 162 steps were searched again on PET-MAD alone, about three times as hard and from another seed. In rev-vdW-DF2 its top was over 0.1 eV lower (about 14% of a typical barrier) in 24, and that much higher in 11. Only 10 of the lower ones were converged saddles that lead to the products, and those were at most 0.5 eV lower.", "As a test of the program alone, VASP made r²SCAN+rVV10 single points on the same structures for 1099 steps of smaller fragments without spin. Its barriers differed from our DFT code's by a mean 0.004 eV (0.6% of their mean size), and by at most 0.03."], "outcome": "The top is a saddle that was converged on DFT's forces, with a negative curvature along its mode. DFT relaxations from its two sides gave the structures before and after it. Those could stop at 0.05 eV/Å, so either may be a shelf and no true minimum. It's the highest point of a path of several stages, not all of which DFT followed.", "top_above_the_reactants_eV": {"r²SCAN+rVV10": 1.02, "RPBE": 0.78}, "reaction_energy_eV": {"rev-vdW-DF2": -0.64, "r²SCAN+rVV10": -0.53, "optB88-vdW": -0.53, "RPBE": -1.1, "range": "0.57 eV, 81% of their mean size (0.11 eV without RPBE)", "signs": "agree"}, "rates": {"about": "By transition-state theory, at kT/h over the highest in free energy of the top and the two sides, with no tunnelling, diffusion or count of equivalent paths. Where two fragments meet, a constant is per site, and is to be multiplied by both coverages. The adsorbate's atoms vibrate harmonically on a rigid slab, with imaginary modes and those under 50 cm⁻¹ raised to that, which understates the entropy of what is loosely bound.", "°C": [200, 300, 400], "forward": {"rev-vdW-DF2_zero_point_change_to_the_top_eV": 0.01, "rev-vdW-DF2_prefactor_over_the_top_at_300_°C_per_s": "1.6e+13", "log10_rate_constant_per_s": {"rev-vdW-DF2": [4.2, 5.7, 6.9], "r²SCAN+rVV10": [2.3, 4.2, 5.5], "optB88-vdW": [4.2, 5.8, 6.9], "RPBE": [4.8, 6.3, 7.3], "range": [2.5, 2.1, 1.8], "range_without_RPBE": [1.9, 1.6, 1.4]}}, "backward": {"rev-vdW-DF2_zero_point_change_to_the_top_eV": -0.01, "rev-vdW-DF2_prefactor_over_the_top_at_300_°C_per_s": "3.8e+12", "log10_rate_constant_per_s": {"rev-vdW-DF2": [-3.1, -0.3, 1.6], "r²SCAN+rVV10": [-3.9, -1.0, 1.1], "optB88-vdW": [-1.9, 0.7, 2.5], "RPBE": [-7.4, -3.9, -1.4], "range": [5.5, 4.6, 3.9], "range_without_RPBE": [2.0, 1.7, 1.4]}}}, "in_rev-vdW-DF2": {"apart": {"NbF5*": "Nb to 2 Nb and 3 Si; F to 1 Si (×3); F to 1 Nb", "SiH3*": "Si to 1 Nb and 1 Si; H to 1 Nb", "NbF4*": "Nb to 1 Nb and 2 Si; F to 1 Si", "SiH3F*": "Si to 2 Nb and 1 Si; H to 1 Nb (×2)"}, "along_the_path": {"before": {"eV_against_the_top_on_the_structures_mesh": -0.31, "parting_Nb1–F5_Å": 1.88, "forming_F5–Si7_Å": 2.96, "bonded": "Nb to 1 Nb and 2 Si; F to 1 Nb; F to 1 Si; Si to 1 Nb and 1 Si; H to 1 Nb"}, "top": {"eV_against_the_top_on_the_structures_mesh": 0.0, "parting_Nb1–F5_Å": 2.03, "forming_F5–Si7_Å": 2.12, "bonded": "Nb to 2 Nb and 1 Si; F to 1 Nb; F to 1 Si; Si to 1 Nb and 1 Si; H to 1 Nb"}, "after": {"eV_against_the_top_on_the_structures_mesh": -0.09, "parting_Nb1–F5_Å": 2.26, "forming_F5–Si7_Å": 1.8, "bonded": "Nb to 2 Nb and 2 Si; F to 1 Nb; F to 1 Si; Si to 1 Nb and 1 Si; H to 1 Nb"}}, "at_the_top": {"bonds_to_the_slab_Å": {"Nb1–Si(s)": [2.66], "Nb1–Nb(s)": [3.31, 3.59], "F2–Nb(s)": [2.26], "F4–Si(s)": [1.8], "Si7–Si(s)": [2.51], "Si7–Nb(s)": [2.77], "H9–Nb(s)": [1.93]}, "own_bonds_Å": {"Nb1–F2": 2.02, "Nb1–F3": 1.91, "Nb1–F4": 2.19, "Nb1–F5": 2.03, "Nb1–F6": 1.88, "F5–Si7": 2.12, "Si7–H8": 1.49, "Si7–H9": 1.66, "Si7–H10": 1.49}, "bader_charge_e": -1.05, "bader_charges_e": {"Nb1": 2.39, "F2": -0.72, "F3": -0.65, "F4": -0.83, "F5": -0.74, "F6": -0.58, "Si7": 1.95}, "work_function_eV": {"clean": 4.98, "with_it": 5.27}, "d_band_centre_of_the_bonded_atoms_when_clean_eV": 0.6, "largest_move_of_a_slab_atom_Å": 0.29, "wavenumbers_cm-1": "129i 44 56 73 88 102 130 142 156 184 219 245 263 275 290 326 355 415 435 461 534 575 626 743 817 890 1250 1439 2139 2172", "structure_Å": "Nb1 0.00 0.00 1.59; F2 1.89 -0.56 1.14; F3 0.87 1.69 1.75; F4 -1.67 1.41 1.71; F5 -1.66 -1.08 2.02; F6 0.51 -0.70 3.25; Si7 -1.33 -3.07 1.38; H8 -2.74 -3.20 1.85; H9 -1.23 -4.61 0.77; H10 -0.32 -3.25 2.45; Nb(s) -0.76 0.52 -1.59; Nb(s) 2.30 -0.63 -1.09; Si(s) -0.16 -1.75 -0.41; Si(s) -2.33 1.87 0.10; Nb(s) -0.96 -4.23 -1.10"}}, "run_times": ["a search for a fragment's poses with the learned potential PET-MAD (93 atoms): 901 s on 16 vCPUs (AMD EPYC).", "a search for a step's saddles with the learned potential PET-MAD (97 atoms): 2,626 s on 16 vCPUs (AMD EPYC).", "rev-vdW-DF2 search for a saddle and its ends in our DFT code, with the learned potential PET-MAD choosing the steps, 2 runs (97 atoms): 598 to 2,137 s each on 16 vCPUs (AMD EPYC).", "rev-vdW-DF2 relaxation of a slab in our DFT code (87 atoms): 33 s on 16 vCPUs (AMD EPYC).", "rev-vdW-DF2 single point on a slab in our DFT code, with a search for lower electronic states, 3 runs (87 to 97 atoms): 16 to 320 s each on 16 vCPUs (AMD EPYC).", "r²SCAN+rVV10 single point on a slab in our DFT code, with a search for lower electronic states, 2 runs (87 to 97 atoms): 89 to 212 s each on 16 vCPUs (AMD EPYC).", "optB88-vdW single point on a slab in our DFT code, with a search for lower electronic states, 2 runs (87 to 97 atoms): 48 to 69 s each on 16 vCPUs (AMD EPYC).", "RPBE single point on a slab in our DFT code, with a search for lower electronic states, 2 runs (87 to 97 atoms): 24 to 51 s each on 16 vCPUs (AMD EPYC).", "searches for saddles and their ends with a learned potential, and not DFT (97 atoms): 32 s on one shared H100.", "rev-vdW-DF2 force constants of an adsorbate by finite differences in our DFT code, 2 runs (97 atoms): 465 to 468 s each on 16 vCPUs (AMD EPYC)."]}